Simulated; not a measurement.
{"formula": "Y2ZnAl", "space_group": "Fm-3m", "property": "plasma frequency and Fermi velocity", "method": {"name": "r²SCAN", "program": "The DFT code and BoltzTraP2 26.3.1", "known_error": "In our tests on 28 metals, its plasma frequencies missed the measured ones by 13% in the median and were mostly too high, most of all in the magnets Fe and FeSn, at 1.7 and 2.6 times the measured."}, "notes": ["BoltzTraP2 interpolated the bands from 195 irreducible k-points. The sums over the Fermi surface are at 300 K, without spin–orbit coupling. The plasma frequency is Drude's, unscreened. All electrons are taken to have one mean free path λ, which isn't calculated. Correlations that make electrons heavier are left out."], "structure": {"cell": {"a": 7.181}, "sites": [["Y", "8c", 0.25, 0.25, 0.25], ["Zn", "4a", 0, 0, 0], ["Al", "4b", 0.5, 0.5, 0.5]], "relaxed_in": "r²SCAN", "starting_structure": "a calculated one from the Open Quantum Materials Database"}, "values": {"plasma_frequency_eV": 3.48, "rms_fermi_velocity_1e5_m_per_s": 4.32, "resistivity_times_mean_free_path_1e-16_ohm_m2": 19.0}, "ground_state": {"method": "r²SCAN", "program": "dft", "energy_above_hull_meV_per_atom": 5, "magnetic_order": "none"}, "notes_on_the_results": {"notes": ["On their own k-mesh, these sums have 0.57 states per eV and atom at the Fermi level."]}, "run_times": {"this_property": ["r²SCAN single point with band energies, 5 runs (4 atoms, 8×8×8 k-mesh): from 7 s (bands at 35 k-points) to 13 s (bands at 320 k-points) on 4 vCPUs (AMD EPYC), summing to 50 s.", "BoltzTraP2, band interpolation and Boltzmann transport, 3 runs (4 atoms, 3 bands): from 6 s (35 irreducible k-points) to 9 s (195 irreducible k-points) on 4 vCPUs (AMD EPYC), summing to 21 s.", "Together these used 4.7 vCPU-minutes."]}}